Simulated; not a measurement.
{"formula": "MnAu14Al", "space_group": "P4/mmm", "property": "Mössbauer parameters", "of": {"nucleus": "197Au"}, "method": {"name": "r²SCAN", "program": "dft", "known_error": "Those of linear gold(I) were 11 to 38% too small, and those of square-planar gold(III) up to 1.9 mm/s off, most of all where the measured one is near zero. These runs use the DFT code's usual PAW data, as the ground state did."}, "notes": ["The hyperfine field rests on the calculated magnetic order, leaves out its orbital and dipolar parts, which can be as large, and isn't given as a value. It has hardly been tested at this nucleus, and may be several times off.", "Spin–orbit coupling is left out, which can move the gradients at and beside Au. In our tests it moved some heavy elements' by next to nothing, and Bi's in Bi₂Se₃ by over half.", "The gradients are those of the magnetic state, whose order, uneven filling of the orbitals or slight distortion can give a site a gradient or an asymmetry that the structure's symmetry forbids.", "The remaining notes are on the crystal's structure and ground state.", "r²SCAN can give a metal moments that are too large, or that the real one lacks, and can choose the wrong order."], "caution": "Some of these results are doubtful; see the notes after them.", "structure": {"cell": {"a": 5.788, "c": 8.223}, "sites": [["Mn", "1a", 0, 0, 0], ["Au", "1b", 0, 0, 0.5], ["Au", "1d", 0.5, 0.5, 0.5], ["Au", "2e", 0, 0.5, 0.5], ["Au", "2f", 0, 0.5, 0], ["Au", "8r", 0.2511, 0.2511, 0.2417], ["Al", "1c", 0.5, 0.5, 0]], "relaxed_in": "r²SCAN", "starting_structure": "a calculated one from the Alexandria database"}, "values": {"sites": {"Au1": {"isomer_shift_mm_per_s": null, "quadrupole_splitting_mm_per_s": 0.13, "contact_hyperfine_field_T": null}, "Au2": {"isomer_shift_mm_per_s": null, "quadrupole_splitting_mm_per_s": 0.25, "Vzz_1e21_V_per_m2": 2.34, "asymmetry": 0, "Vzz_axis": "along c", "contact_hyperfine_field_T": null}, "Au3": {"isomer_shift_mm_per_s": null, "quadrupole_splitting_mm_per_s": -0.13, "contact_hyperfine_field_T": null}, "Au4": {"isomer_shift_mm_per_s": null, "quadrupole_splitting_mm_per_s": -0.95, "Vzz_1e21_V_per_m2": -8.91, "asymmetry": 0.16, "Vzz_axis": "along c", "contact_hyperfine_field_T": null}, "Au5": {"isomer_shift_mm_per_s": null, "quadrupole_splitting_mm_per_s": -0.53, "Vzz_1e21_V_per_m2": -4.86, "asymmetry": 0.38, "Vzz_axis": "at right angles to c", "contact_hyperfine_field_T": null}}}, "ground_state": {"method": "r²SCAN", "program": "dft", "energy_above_hull_meV_per_atom": 22, "magnetic_order": "antiferromagnetic"}, "notes_on_the_results": {"notes": ["The parameters are for atoms at rest. Velocities are for the γ ray of 77.3 keV. The splitting has the sign of eQVzz, for the ground level's tabulated quadrupole moment Q of +547 mb (Stone, IAEA, INDC(NDS)-0833, 2021). A site's number counts its element's sites in the structure's order.", "At Au1 the isomer shift comes out as −0.66 mm/s.", "At Au1, a coarser mesh of k-points changes the quadrupole splitting by 0.05 mm/s.", "So its gradient, in 10²¹ V/m², isn't given as a value: Vzz = +1.21 along c and η = 0.", "At Au1 the calculation gives a contact hyperfine field of zero.", "At Au2 the isomer shift comes out as −0.47 mm/s.", "At Au2, a coarser mesh of k-points changes the quadrupole splitting by 0.03 mm/s.", "At Au2 the calculation gives a contact hyperfine field of zero.", "At Au3 the isomer shift comes out as −0.75 mm/s.", "At Au3, a coarser mesh of k-points changes the quadrupole splitting by 0.05 mm/s.", "So its gradient, in 10²¹ V/m², isn't given as a value: Vzz = −1.16 at right angles to c (towards a neighbouring Au) and η = 0.60.", "At Au3 the calculation gives a contact hyperfine field of zero.", "At Au4 the isomer shift comes out as +0.47 mm/s.", "At Au4, a coarser mesh of k-points changes the quadrupole splitting by 0.11 mm/s.", "At Au4 the calculation gives a contact hyperfine field of zero.", "At Au5 the isomer shift comes out as +0.03 mm/s.", "At Au5, a coarser mesh of k-points changes the quadrupole splitting by 0.07 mm/s.", "At Au5 the calculation gives a contact hyperfine field of size 29.5 T.", "By Löwdin's projections in the DFT code, Au2's d orbitals hold 9.80 electrons, and dxy + dx²−y² − (dxz + dyz)/2 − dz² is 0.00, with z along the axis of Vzz; Au4's d orbitals hold 9.72 electrons, and dxy + dx²−y² − (dxz + dyz)/2 − dz² is −0.02, with z along the axis of Vzz; Au5's d orbitals hold 9.74 electrons, and dxy + dx²−y² − (dxz + dyz)/2 − dz² is −0.01, with z along the axis of Vzz. These counts move charge from anions to cations, so they compare only between sites with like neighbours, and to about 0.03 electron. A positive imbalance makes Vzz more positive, but uneven p orbitals, which aren't counted, often outweigh it.", "The isomer shift is against a source in Pt, from the density at the nucleus by a straight line that is fitted to the measured shifts of 12 sites. It misses those by nearly a fifth of their range, so the shift isn't given as a value.", "The remaining notes are on the crystal's structure and ground state.", "The crystal's relaxation began in space group Amm2 with 16 atoms in the primitive cell, and ended within 0.03 Å of the higher symmetry of space group P4/mmm."]}, "run_times": {"this_property": ["r²SCAN single point with electric field gradients, 3 runs (32 atoms, 200 k-points, spin-polarised): 6.5 to 11 min each on 16 vCPUs (Intel Xeon), summing to 24 min.", "r²SCAN search for the lowest filling of the orbitals with electric field gradients (32 atoms, 200 k-points, spin-polarised): 11 min on 16 vCPUs (Intel Xeon).", "r²SCAN single point with electric field gradients on a coarser k-mesh as a check, 3 runs (32 atoms, 96 k-points, spin-polarised): 83 s to 1.7 min each on 16 vCPUs (Intel Xeon), summing to 4.6 min.", "r²SCAN search for the lowest filling of the orbitals with electric field gradients on a coarser k-mesh as a check (32 atoms, 96 k-points, spin-polarised): 9.4 min on 16 vCPUs (Intel Xeon).", "r²SCAN single point (32 atoms, 288 k-points, spin-polarised): 7.4 min on 16 vCPUs (Intel Xeon).", "Together these used 15 vCPU-hours."]}}